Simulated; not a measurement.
{"step": "MoH2(EtCp)2* → MoH2(EtCp)* + (EtCp)*", "covered_by": "O*, 16 in the cell, or 9.1 a nm²", "abbreviations": {"EtCp": "ethylcyclopentadienyl, C7H9"}, "face": "Mo(110)", "about": "Part of a network of reactions for the thermal atomic layer deposition of Mo on itself. The slab was cut from the crystal at rev-vdW-DF2's lattice (a = 3.149 Å), and is 6.7 Å thick, with its lowest 50% of atoms held. In rev-vdW-DF2's tests of this slab with Cl, CO and an adatom, a finer k-mesh than the energies' moved an energy of adsorption by up to 0.03 eV (1.5%), a wider cell (where the site was the same) by 0.02 eV (0.8%), and more held layers by 0.02 eV (0.9%), where the percentages are of those energies' mean size. ", "method": "Plane-wave PAW DFT in our DFT code. rev-vdW-DF2 made the structures and vibrations, from starts that learned potentials proposed, and r²SCAN+rVV10, optB88-vdW and RPBE are single points on those structures. optB88-vdW is close kin to rev-vdW-DF2, so their agreement shows little. RPBE has no dispersion, so it binds large fragments too weakly, to the slab and to each other. A star marks what is adsorbed. Energies are electronic, with no zero-point energy unless they say so. PET-MAD ran with D3 dispersion. The slab is Mo100, with its lowest 50 atoms held, in a cell of 1.75 nm² by 25 Å, with a dipole correction. Its k-mesh is 2×2 shifted for structures and 3×3 for energies, which are extrapolated from a Gaussian smearing of 0.2 eV. Each energy had a search for lower electronic states. rev-vdW-DF2's also tested for a magnet, and the other methods have spin only where it found one. In a bond or a structure the slab's atoms are marked (s) and the layer's (l), and z is from the slab's highest atom under the layer alone. Atoms count as bonded within 1.22 times the sum of their covalent radii plus 0.1 Å, and hollows of different stacking aren't told apart. Wavenumbers are with the slab held still, so by the reduced mass the stretch of a bond to one of its atoms is too low, by up to about half where that atom is much the lighter. The layer is held still too, so the stretch of a heavy atom's bond to one of its light atoms can be several times too low. The layer's copies are spectators, and whatever the equation names is added to them. Every structure has that same count, which stay whole on the slab but are arranged anew, and its energy is taken against the layer alone, as its own search arranged it, which needn't be the lowest way. What is added can squeeze the spectators into the rest of a small cell, which can cost more than on a wide face at this coverage. Only a metal atom that is added, bare or in a complex, may bond to spectators, and not if one of its ligands is their like. Any other bond to one counts as another species, and so as another step. Whether such a layer would form, or last at a process's temperature, isn't tested here. Each reactant and product is at its lowest found, in a cell of its own with the whole layer. But MoH2(EtCp)2* was sought by landing the free molecule, so a lower form may lie behind a barrier. A path may pass through such a form, and the values still count from the given one.", "the_layer_alone_in_rev-vdW-DF2": {"copies_by_their_bonds": {"O to 3 Mo": 15, "O to 4 Mo": 1}}, "search": "The learned potential PET-MAD began 32 scans, tried tops in 96 further arrangements of the spectators, and refined the lowest. DFT tried 1 of its lowest paths, and a lower one may exist. Moves between sites, of the spectators too, are taken to be faster than the step.", "known_errors": ["Against 15 barriers of small molecules on Ru, Rh, Ir and NiAl, derived from measurements (three are those of functionals that match molecular beams, one of them RPBE), the mean absolute error was 0.41 eV (46% of the mean size) in rev-vdW-DF2, 0.50 (55%) in r²SCAN+rVV10, 0.35 (39%) in optB88-vdW and 0.16 (18%) in RPBE. On average rev-vdW-DF2 put the 7 from the gas 0.56 eV (77%) too low, the 5 splittings on the surface 0.29 eV (31%) too low and the 3 recombinations 0.28 eV (22%) too high. In rev-vdW-DF2, 29 differences between them of over 0.2 eV (0.87 on average) were 58% off, and 86% had the right sign. So rev-vdW-DF2 missed our pass mark (0.2 eV and 25%, with differences under 50% off and 85% right in sign). RPBE met it. Trends between faces are barely tested. No measured case had a halogen, a precursor or a large ligand, or was on Mo or a silicide.", "In all 26 whole reactions that were checked against tabulated enthalpies (of metal halides, carbonyls and RuO₄), all four methods put the way from the gaseous precursor to the film too far uphill, by a mean 1.6 to 1.9 eV a molecule (47% to 57% of the mean size). Their spread doesn't show this error, and how it's shared among the steps is unknown.", "That check is of clean faces. Among spectators only two values were checked, water's binding among O on Ru and CO's barrier to burning among O on Rh (with 0.44 of a layer, against the measured 0.5), and the mean absolute error was 0.18 eV (20% of the mean size) in rev-vdW-DF2, 0.33 (37%) in r²SCAN+rVV10, 0.18 (21%) in optB88-vdW and 0.27 (30%) in RPBE. These are too few for a pass.", "A lower arrangement may exist. A fragment that is no step's reactant has seldom had such a start.", "Of 161 random states and tops on covered faces, a search twice as long from another seed found one lower by over 0.1 eV for 29 (18%), by 1.12 eV at most, and only a higher one for 25. It found one for 1 of the 2 that had none.", "In 14 random cases with no spin in the narrower cells, VASP's r²SCAN+rVV10 gave the saddles' heights over their two ends within 0.008 eV of this program's on average (1.0% of their mean size), and 0.04 eV at worst."], "outcome": "The top is a saddle that was converged on DFT's forces, with a negative curvature along its mode. DFT relaxations from its two sides gave the structures before and after it. Those could stop at 0.05 eV/Å, so either may be a shelf and no true minimum.", "top_above_the_reactants_eV": {"covered": {"rev-vdW-DF2": 0.21, "r²SCAN+rVV10": 0.21, "optB88-vdW": 0.17, "RPBE": 0.16, "range": "0.05 eV, 27% of their mean size (0.04 eV without RPBE)"}, "clean": {"rev-vdW-DF2": 0.36, "r²SCAN+rVV10": 0.38, "optB88-vdW": 0.28, "RPBE": 0.42}}, "top_above_the_free_molecule_eV": {"covered": {"rev-vdW-DF2": -3.34, "r²SCAN+rVV10": -3.75, "optB88-vdW": -3.2, "RPBE": -0.39, "range": "3.36 eV, 126% of their mean size (0.55 eV without RPBE)", "signs": "agree"}, "clean": {"rev-vdW-DF2": -4.41, "r²SCAN+rVV10": -4.84, "optB88-vdW": -4.31, "RPBE": -1.75}}, "rise_of_the_top_from_the_clean_face_eV": {"rev-vdW-DF2": 1.07, "r²SCAN+rVV10": 1.09, "optB88-vdW": 1.11, "RPBE": 1.36, "range": "0.29 eV, 25% of their mean size (0.04 eV without RPBE)", "signs": "agree"}, "entrance": "PET-MAD pressed the molecule through the layer onto the slab and lifted it off in several ways, and DFT relaxed only the highest point of the lowest one or two, with the height of its centre held and springs that keep its bonds from stretching far, which can raise it. A point whose layer then moved by over 0.8 Å is passed over, so the easiest way in may be lower. It lay 3.0 Å from the slab, and at -0.75 eV against the free molecule in rev-vdW-DF2. So no clear barrier over the gas was seen, but the potential may hide one further in. In rev-vdW-DF2 it takes 0.8 eV/Å to hold it there, so it's on a steep slope, and the top lies elsewhere. The layer moved by up to 0.5 Å in that relaxation, so a point further in may lie higher.", "rates": {"about": "By transition-state theory, at kT/h over the highest in free energy of the top and the two sides, with no tunnelling, diffusion or count of equivalent paths. Where two fragments meet, a constant is per site, and is to be multiplied by both coverages. The adsorbate's atoms vibrate harmonically on a rigid slab, with imaginary modes and those under 50 cm⁻¹ raised to that, which understates the entropy of what is loosely bound. They leave out the layer's own vibrations and the entropy of its arrangements. The products apart have no energy here, so no rise to them is counted.", "°C": [200, 300, 400], "forward": {"rev-vdW-DF2_zero_point_change_to_the_top_eV": 0.04, "rev-vdW-DF2_prefactor_over_the_top_at_300_°C_per_s": "2.0e+12", "log10_rate_constant_per_s": {"rev-vdW-DF2": [9.6, 10.1, 10.4], "r²SCAN+rVV10": [9.7, 10.1, 10.5], "optB88-vdW": [10.0, 10.4, 10.7], "RPBE": [10.2, 10.5, 10.8], "range": [0.6, 0.4, 0.4], "range_without_RPBE": [0.4, 0.3, 0.3]}}, "from_the_gas": {"about": "Of an ideal gas that is trapped at every collision, and then either leaves or takes this step, on 15 sites a nm². It assumes a free way to where the path begins, which may be a ready hole in the layer, so the real chance may be orders of magnitude lower.", "collisions_per_site_and_s_at_10_Pa": [4800.0, 4400.0, 4000.0], "log10_chance_per_collision_if_the_way_in_is_free": {"rev-vdW-DF2": [0.0, 0.0, 0.0], "r²SCAN+rVV10": [0.0, 0.0, 0.0], "optB88-vdW": [0.0, 0.0, 0.0], "RPBE": [-1.7, -2.4, -2.9], "range": [1.7, 2.4, 2.9], "range_without_RPBE": [0.0, 0.0, 0.0]}}}, "in_rev-vdW-DF2": {"apart": {"MoH2(EtCp)2*": "Mo to 4 Mo; C to 1 Mo (×2); C to 2 Mo (×2); C to 3 Mo; H to 2 Mo; H to 1 Mo"}, "along_the_path": {"before": {"eV_against_the_top_on_the_structures_mesh": -0.23, "parting_Mo1–C12_Å": 2.42, "bonded": "Mo to 4 Mo; C to 2 Mo (×3); C to 1 Mo (×2); H to 1 Mo (×2)"}, "top": {"eV_against_the_top_on_the_structures_mesh": 0.0, "parting_Mo1–C12_Å": 2.96, "bonded": "Mo to 4 Mo; C to 2 Mo (×4); C to 1 Mo; H to 2 Mo; H to 1 Mo"}, "after": {"eV_against_the_top_on_the_structures_mesh": -0.44, "parting_Mo1–C12_Å": 3.65, "bonded": "Mo to 4 Mo; C to 2 Mo (×4); C to 1 Mo; H to 2 Mo; H to 1 Mo"}}, "at_the_top": {"bonds_to_the_slab_Å": {"Mo1–Mo(s)": [2.59, 2.83, 2.9, 3.09], "C9–Mo(s)": [2.43, 2.44], "C10–Mo(s)": [2.34, 2.51], "C12–Mo(s)": [2.42, 2.59], "C14–Mo(s)": [2.24], "C16–Mo(s)": [2.44, 2.48], "H34–Mo(s)": [1.94, 2.09], "H35–Mo(s)": [1.87]}, "own_bonds_Å": {"C2–C6": 1.53, "C6–C9": 1.53, "C9–C10": 1.51, "C10–C12": 1.47, "C12–C14": 1.45, "C9–C16": 1.5, "C14–C16": 1.45, "C18–C22": 1.53, "Mo1–C25": 2.34, "C22–C25": 1.5, "Mo1–C26": 2.35, "C25–C26": 1.43, "Mo1–C28": 2.34, "C26–C28": 1.43, "Mo1–C30": 2.32, "C28–C30": 1.43, "Mo1–C32": 2.3, "C25–C32": 1.44, "C30–C32": 1.43, "Mo1–H34": 1.86, "Mo1–H35": 1.85}, "bader_charge_e": -0.95, "bader_charges_e": {"Mo1": 0.78, "C2": 0.03, "C6": 0.06, "C9": -0.24, "C10": -0.25, "C12": -0.23, "C14": -0.19, "C16": -0.24, "C18": 0.03, "C22": 0.06, "C25": -0.12, "C26": -0.13, "C28": -0.13, "C30": -0.12, "C32": -0.15}, "work_function_eV": {"the_layer_alone": 5.62, "with_it": 4.58}, "wavenumbers_cm-1": "124i 43 62 68 71 88 92 108 131 138 143 164 183 203 216 229 247 262 314 321 333 349 379 404 415 421 544 574 576 585 624 666 680 703 718 757 763 784 798 808 817 832 858 876 890 901 907 926 946 967 985 1006 1015 1027 1029 1041 1045 1049 1054 1100 1133 1140 1188 1204 1206 1219 1243 1254 1256 1280 1297 1305 1307 1312 1347 1353 1359 1372 1381 1384 1418 1426 1442 1444 1445 1456 1460 2745 2912 2935 2944 2944 2951 2982 3005 3011 3013 3025 3049 3064 3093 3119 3122 3136 3157", "to_the_nearest_spectators_Å": ["H29–O(l) 2.73", "H17–O(l) 2.76", "C10–O(l) 2.78"], "structure_Å": "Mo1 0.00 0.00 1.95; C2 3.59 -4.16 4.35; H3 3.63 -5.00 5.06; H4 2.67 -3.59 4.56; H5 4.45 -3.50 4.56; C6 3.63 -4.67 2.90; H7 2.78 -5.36 2.74; H8 4.55 -5.26 2.74; C9 3.56 -3.53 1.89; C10 2.29 -2.72 1.86; H11 1.43 -3.10 2.42; C12 2.65 -1.31 1.95; H13 2.07 -0.56 2.53; C14 4.10 -1.19 2.05; H15 4.63 -0.36 2.51; C16 4.65 -2.51 1.89; H17 5.65 -2.74 2.29; C18 2.48 1.62 4.55; H19 2.76 1.55 3.48; H20 2.04 2.61 4.70; H21 3.41 1.58 5.14; C22 1.53 0.51 4.98; H23 2.02 -0.48 4.90; H24 1.29 0.63 6.05; C25 0.22 0.47 4.24; C26 -0.47 1.57 3.64; H27 -0.10 2.59 3.58; C28 -1.71 1.10 3.11; H29 -2.48 1.73 2.68; C30 -1.81 -0.30 3.38; H31 -2.64 -0.94 3.10; C32 -0.62 -0.69 4.06; H33 -0.39 -1.70 4.41; H34 -0.02 -1.77 1.37; H35 1.31 1.23 1.50; Mo(s) -1.31 -1.49 -0.06; Mo(s) -2.07 1.09 -0.06; Mo(s) 1.41 -1.45 -0.12; Mo(s) 0.56 1.29 -0.21; Mo(s) 2.27 -3.98 -0.11; Mo(s) 4.89 -3.86 -0.13; Mo(s) 4.10 -1.28 -0.19; O(l) -4.43 2.80 1.09; O(l) 8.07 -2.21 1.07; O(l) 0.84 -4.96 1.06"}}, "doubts": ["Some of these results are doubtful; see the notes after them."], "notes_on_the_results": {"doubts": ["MoH2(EtCp)2* has a ring that lies on the surface, and holds its Mo by only one carbon, so it's well on the way to splitting.", "MoH2(EtCp)2* on the clean face has a ring that lies on the slab, and holds its Mo by only one carbon, so it's well on the way to splitting.", "On PET-MAD 36 of 112 starts of MoH2(EtCp)2* on the clean face broke up, so it may split as it lands. Its state is only the lowest that stayed whole."]}, "run_times": ["a search for a fragment's layers with the learned potential PET-MAD (137 atoms): 3,365 s on 16 vCPUs (AMD EPYC).", "anneals by molecular dynamics, and relaxations with a learned potential, and not DFT (116 atoms): 121 s on one shared H100.", "relaxations with a learned potential, and not DFT (116 atoms): 2 s on one shared H100.", "rev-vdW-DF2 relaxation of a slab in our DFT code, 4 runs (116 atoms): 97 to 156 s each on 16 vCPUs (AMD EPYC).", "rev-vdW-DF2 single point on a slab in our DFT code, with a search for lower electronic states, 3 runs (116 atoms): 46 to 705 s each on 16 vCPUs (AMD EPYC).", "a search for a fragment's poses with the learned potential PET-MAD (135 atoms): 2,221 s on 16 vCPUs (Intel Xeon).", "a search for a step's saddles with the learned potential PET-MAD, 2 runs (135 to 151 atoms): 2,682 to 3,009 s each on 16 vCPUs (Intel Xeon).", "a search for a fragment's poses among spectators with the learned potential PET-MAD (151 atoms): 2,558 s on 16 vCPUs (Intel Xeon).", "rev-vdW-DF2 search for a saddle and its ends in our DFT code, with the learned potential PET-MAD choosing the steps (151 atoms): 1,172 s on 16 vCPUs (AMD EPYC).", "r²SCAN+rVV10 single point on a slab in our DFT code, with a search for lower electronic states, 2 runs (116 to 151 atoms): 399 to 733 s each on 16 vCPUs (AMD EPYC, Intel Xeon).", "optB88-vdW single point on a slab in our DFT code, with a search for lower electronic states, 2 runs (116 to 151 atoms): 96 to 156 s each on 16 vCPUs (AMD EPYC).", "RPBE single point on a slab in our DFT code, with a search for lower electronic states, 2 runs (116 to 151 atoms): 96 to 105 s each on 16 vCPUs (AMD EPYC).", "a run of our DFT code that needed more memory (151 atoms): 482 s on 16 vCPUs (Intel Xeon).", "rev-vdW-DF2 single point on a slab in our DFT code, with a search for lower electronic states (151 atoms): 560 s on 32 vCPUs (Intel Xeon).", "rev-vdW-DF2 force constants of an adsorbate by finite differences in our DFT code, 6 runs (151 atoms): 1,477 to 4,475 s each on 16 vCPUs (AMD EPYC, Intel Xeon)."]}